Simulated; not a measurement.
{"formula": "K3In3RuO8", "space_group": "R-3m", "property": "relaxed structure and formation energy", "method": {"name": "r²SCAN", "program": "dft", "known_error": "On oxides and halides in our tests, it missed measured formation enthalpies by 0.07 eV per atom and volumes by 1% on average. Its competing phases and elements may have used any of our builds. Put on one zero, their energies agreed within 0.13 meV per atom in nine of ten, but about one magnetic run in fifty ended in another state."}, "notes": ["A learned potential took the relaxation's first steps, and DFT finished it. No distortion of lower symmetry was looked for, except any that an order of spins or orbitals brings, so the crystal may be unstable against one.", "The hull is built from a list of measured and predicted phases of these elements, in the same method. Most of those were relaxed by a learned potential and then loosely by DFT, which in a few left the potential's cell as it was.", "In our tests the cohesive energies of 22 transition metals missed by 0.4 eV per atom on average, and a compound carries its elements' errors in proportion.", "A label such as O1 counts that element's sites, in the structure's order.", "The formation energy is relative to bcc K, tetragonal In, hcp Ru and O₂ molecules.", "Our list of phases has no other structure of this formula, so none was compared.", "The calculation leaves out spin–orbit coupling, which is strong on Ru, and can change or remove the moments, and with them the order and any gap.", "r²SCAN can choose the wrong magnetic order, or give one to a crystal that really has none."], "caution": "Some of these results are doubtful; see the notes after them.", "values": {"formation_energy_eV_per_atom": -1.681, "energy_above_hull_meV_per_atom": 21, "cohesive_energy_eV_per_atom": 4.27, "band_gap_eV": 0.46, "gap_is_direct": false, "least_direct_gap_eV": 0.49, "density_g_per_cm3": 5.1, "volume_Å3_per_atom": 14.98, "magnetic_order": "ferromagnetic", "kind_of_order_is_decided_in_this_method": false, "net_moment_μB_per_formula_unit": 2.0, "dimensions_of_bonding": 3, "is_polar": false, "nearest_neighbours_Å": {"Ru–O": 2.04, "In–O": 2.19, "K–O": 2.71}, "neighbours": {"K": "6 O at 2.71 Å", "In": "6 O (2 at 2.19 and 4 at 2.21 Å) [InO₆ octahedron, angles 77 to 103°]", "Ru": "6 O at 2.04 Å [RuO₆ octahedron, angles 85 to 95°]", "O1": "3 In at 2.19 Å and 3 K at 2.71 Å", "O2": "1 Ru at 2.04 Å, 2 In at 2.21 Å and 2 K at 2.71 Å"}, "shortest_distances_of_other_pairs_Å": {"K–K": 3.25, "In–In": 3.25, "In–Ru": 3.25, "K–In": 3.6, "K–Ru": 3.6}, "lowest_mixture_of_other_formulas": [{"formula": "KInO2", "space_group": "R-3m", "share_of_atoms": 0.622, "formation_energy_eV_per_atom": -1.816, "structure_is_from": "the Materials Project"}, {"formula": "K2Ru3O7", "space_group": "Pnma", "share_of_atoms": 0.267, "formation_energy_eV_per_atom": -1.373, "structure_is_by_analogy": true}, {"formula": "In2O3", "space_group": "Ia-3", "share_of_atoms": 0.111, "formation_energy_eV_per_atom": -1.851, "structure_is_from": "the Materials Project"}], "energy_above_that_mixture_meV_per_atom": 21}, "structure": {"cell": {"a": 6.496, "c": 18.449}, "sites": [["K", "9d", 0.5, 0, 0.5], ["In", "9e", 0.5, 0, 0], ["Ru", "3a", 0, 0, 0], ["O", "6c", 0, 0, 0.2725], ["O", "18h", 0.1549, 0.8451, 0.0574]], "relaxed_in": "r²SCAN", "before_relaxation": {"source": "a calculated one from the Alexandria database", "space_group": "R-3m", "cell": {"a": 6.591, "c": 18.69}, "sites": [["K", "9d", 0.5, 0, 0.5], ["In", "9e", 0.5, 0, 0], ["Ru", "3a", 0, 0, 0], ["O", "6c", 0, 0, 0.2724], ["O", "18h", 0.1536, 0.8464, 0.0576]]}}, "notes_on_the_results": {"notes": ["Another state ties with parallel spins, which are shown by convention.", "The lowest orders that were compared lie within 1 meV per magnetic atom of each other, so in this method the crystal would order only below about 10 K, if at all, unless other pairs of spins couple more strongly.", "Through its 6 O, In shares edges with 4 In and 2 Ru. Through its 6 O, Ru shares edges with 6 In. That count leaves out K.", "The magnetic order is undecided, since the lowest states are too close to rank with confidence.", "The gap depends on the order: in r²SCAN and on the same k-points, another state, with opposed spins and no net moment, has a gap that is 0.07 eV wider.", "The band gap is indirect, from a point near k = (0.33, 0.34, 0.55) to the zone-boundary point k = (0.5, 0, 0.5). Both edges of the gap belong to the minority spin. The least direct gap within one spin lies at the zone-boundary point k = (0.5, 0, 0.5). Here k is in the reciprocal axes of the conventional cell.", "Without a U, the gap in r²SCAN of a compound with moments on an open d shell can be several times too narrow."]}, "run_times": {"relaxation_and_ground_state": ["The learned potential PET-MAD, first guess at the structure, which DFT may not use (15 atoms): 11 s on 4 vCPUs (AMD EPYC).", "r²SCAN single point, 4 runs: from 7 s (15 atoms, 4×4×4 k-mesh, light settings) to 20 s (15 atoms, 50 k-points, spin-polarised) on 4 vCPUs (Intel Xeon), summing to 56 s.", "r²SCAN single point, 4 runs (spin-polarised): from 9 s (15 atoms, 200 k-points) to 36 s (30 atoms, 100 k-points) on 16 vCPUs (Intel Xeon), summing to 74 s.", "r²SCAN relaxation (15 atoms, 108 k-points, spin-polarised, 5 steps): 9 s on 16 vCPUs (Intel Xeon).", "r²SCAN single point with band energies, 2 runs (15 atoms, 200 k-points, spin-polarised): 14 s (bands at 30 k-points) and 25 s (bands at 91 k-points) on 16 vCPUs (Intel Xeon).", "Together these used 37 vCPU-minutes."]}}